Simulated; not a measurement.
{"formula": "Sc3AgO", "space_group": "Cmcm", "property": "orbital make-up of the electronic states", "method": {"name": "r²SCAN, with Löwdin's projections of the states", "program": "our DFT code", "known_error": "In our tests on 61 crystals, our DFT code and VASP agreed within 0.05 eV on a centre and 1 point on a share nine times in ten, but another choice of orbitals often changes a share by 10 to 60% of itself, and typically moves a centre by 0.1 eV, or by 0.3 for an early metal's d and 0.7 for a metal's p."}, "notes": ["Our DFT code projects the states on free atoms' orbitals, made orthogonal by Löwdin's method, and our own script averages over energy, so counts and shares are approximate.", "A shell's centre is the mean energy of the middle 80% of its filled states, over all its element's atoms, and its marks are the means around their 10% and 90% points. Its count includes its share of the bonds, so a formally empty shell has one too.", "What a shell has below the lowest energy that is counted, as in the 2s bands of N, O and F, is left out, so its count can be short.", "Energies are from the Fermi level, and states are counted down to −12 eV. A shell may have gaps between its marks, so its centre is a mean and needn't be a level. Weight in a distant band can pull a mark far out, and the centre too.", "Densities of states are of both spins, and are converged to about 5%, except beside narrow peaks and in dips. Those at the Fermi level are averaged over about 0.1 eV, so beside a steep edge they take in its tail.", "The rest of the states lies in shells that aren't named, such as most elements' outer s, or in no orbital, as between the atoms. Most metals' empty p shells aren't projected on, so their neighbours' counts and shares take in part of that weight.", "The d shell of Sc is wide enough to take in part of the neighbours' states, so its weight in the filled states and at the Fermi level can be too high."], "caution": "The crystal's structure or ground state is in some doubt; see the notes after the results.", "values": {"filled_shells": {"Sc 3d": {"electrons_per_atom": 1.8, "centre_eV": -1.65, "lower_mark_eV": -6.2, "upper_mark_eV": -0.1}, "Ag 4d": {"electrons_per_atom": 9.7, "centre_eV": -5.36, "lower_mark_eV": -5.7, "upper_mark_eV": -5.1}, "O 2p": {"electrons_per_atom": 5.0, "centre_eV": -6.4, "lower_mark_eV": -6.9, "upper_mark_eV": -5.4}}, "states_at_the_fermi_level_per_eV_per_atom": 0.82, "mean_states_per_eV_per_atom_in_ranges_from_the_fermi_level": {"−1.5 to 0 eV": 0.67, "−0.3 to 0 eV": 0.88, "0 to 0.3 eV": 0.58, "0 to 1.5 eV": 0.71}, "shares_at_the_fermi_level_percent": {"Sc 3d": 80, "Ag 4d": 2, "O 2p": 1, "the rest": 18}, "states_at_the_fermi_level_per_eV_per_atom_of_its_element": {"Sc 3d": 1.09, "Ag 4d": 0.081, "O 2p": 0.036}}, "structure": {"cell": {"a": 3.331, "b": 11.837, "c": 8.744}, "sites": [["Sc", "4c", 0, 0.0467, 0.25], ["Sc", "8f", 0, 0.3771, 0.0538], ["Ag", "4c", 0, 0.7474, 0.25], ["O", "4a", 0, 0, 0]], "relaxed_in": "r²SCAN", "starting_structure": "a calculated one from the Open Quantum Materials Database"}, "ground_state": {"method": "r²SCAN", "program": "our DFT code", "energy_above_hull_meV_per_atom": 72, "magnetic_order": "ferromagnetic", "kind_of_order_is_decided_in_this_method": false}, "notes_on_the_results": {"notes": ["Within 1.5 eV of the Fermi level the density of states, per eV and atom and averaged over about 0.1 eV, is highest (0.92) at −0.50 eV. Within 1.5 eV of the Fermi level it is lowest (0.35) at the lower end of that range.", "The remaining notes are on the crystal's structure and ground state.", "The crystal lies 72 meV per atom above another structure of this formula, one from OQMD in space group I4/mcm.", "The magnetic order is undecided, since the lowest states are too close to rank with confidence. DFT often gives a metal weak moments that the real one lacks, so this one's may not be real."]}, "run_times": {"this_property": ["Our DFT code, r²SCAN single point with density of states, 2 runs (10 atoms, 3,200-point k-mesh for the density of states, spin-polarised): 2.2 min (484 k-points) and 2.5 min (1,734 k-points) on 16 vCPUs (Intel Xeon)."]}}